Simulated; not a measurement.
{"formula": "Cu2ZnSnSeS3", "space_group": "P1", "property": "band gap", "method": {"name": "HSE06, without phonons or spin–orbit coupling, but for the values that name the coupling", "program": "dft", "known_error": "In our tests on 80 compounds of Cu or Ag, HSE06 missed the measured gap by 0.35 eV on average, and was usually too narrow."}, "notes": ["The change that spin–orbit coupling makes to the gap is from HSE06 made self-consistent with it."], "values": {"band_gap_eV": 1.16, "gap_type": "direct", "valence_top_at": "Γ", "conduction_bottom_at": "Γ", "least_direct_gap_eV": 1.16, "band_gap_with_spin_orbit_eV": 1.15, "least_direct_gap_with_spin_orbit_eV": 1.15}, "structure": {"cell": {"a": 5.484, "b": 5.479, "c": 6.722, "alpha": 114.16, "beta": 114.22, "gamma": 89.84}, "sites": [["Cu", "1a", 0, 0, 0], ["Cu", "1a", 0.2061, 0.736, 0.4715], ["Zn", "1a", 0.4732, 0.5179, 0.9916], ["Sn", "1a", 0.7311, 0.2601, 0.4845], ["Se", "1a", 0.5979, 0.1151, 0.7468], ["S", "1a", 0.1143, 0.6496, 0.7428], ["S", "1a", 0.3364, 0.3847, 0.2277], ["S", "1a", 0.8604, 0.8702, 0.2272]], "relaxed_in": "r²SCAN", "starting_structure": "a calculated one from the Materials Project"}, "ground_state": {"method": "r²SCAN", "program": "dft", "energy_above_hull_meV_per_atom": 13, "band_gap_eV": 0.37, "band_gap_with_spin_orbit_eV": 0.37, "magnetic_order": "none"}, "run_times": {"this_property": ["HSE06 single point with band energies (8 atoms, 100 k-points, bands at 2 k-points): 38 s on 16 vCPUs (AMD EPYC).", "HSE06 single point (8 atoms, 3×3×3 k-mesh): 10 s on 16 vCPUs (AMD EPYC).", "HSE06+SOC single point (8 atoms, 3×3×3 k-mesh): 57 s on 16 vCPUs (AMD EPYC).", "Together these used 28 vCPU-minutes."]}}